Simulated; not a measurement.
{"formula": "SiO2", "space_group": "P4_12_12", "property": "effective masses", "method": {"name": "r²SCAN without spin–orbit coupling or phonons, as the bare bands' conductivity masses, averaged over each edge's carriers at 300 K", "program": "The DFT code and BoltzTraP2 26.3.1", "known_error": "In our tests against HSE06 with spin–orbit coupling, r²SCAN's mean masses were 8% off for the electrons of 12 semiconductors and 13% off for the holes of nine, which were mostly too light."}, "notes": ["A carrier's mass is the harmonic mean over directions.", "The distance to the next band is the least at one k-point, among the states within 0.1 eV of the edge.", "A density-of-states mass gives the effective density of states at 300 K, and can lie under the conductivity mass where a band isn't parabolic.", "The remaining notes are on the crystal's structure and ground state.", "A real form can lie above another if it is made at high pressure or temperature. DFT can also misrank two forms, as r²SCAN puts rutile above anatase, and hcp Co above bcc.", "The gap in r²SCAN is typically 20 to 30% too narrow, by our tests."], "caution": "The crystal's structure or ground state is in some doubt; see the notes after the results.", "values": {"electron_mass_mₑ": 0.54, "electron_density_of_states_mass_mₑ": 0.54, "effective_density_of_conduction_states_at_300_K_per_cm3": 9.9e+18, "conduction_bottom_at": "Γ", "distance_to_the_next_conduction_band_eV": 2.96, "hole_mass_mₑ": 2.5, "hole_masses_by_direction_mₑ": {"in the ab plane": 2.6, "along c": 2.2}, "hole_density_of_states_mass_mₑ": 2.2, "effective_density_of_valence_states_at_300_K_per_cm3": 8.3e+19, "valence_top_at": "Γ", "distance_to_the_next_valence_band_eV": 0.24}, "measured": ["Measured on SiO2 (amorphous): electron mass 0.5 m_e (film, tunnelling effective mass, thermally grown thin oxide, Fowler-Nordheim tunnelling)."], "structure": {"cell": {"a": 4.983, "c": 6.921}, "sites": [["Si", "4a", 0.1979, 0.1979, 0], ["O", "8b", 0.1085, 0.7617, 0.4311]], "relaxed_in": "r²SCAN", "starting_structure": "a calculated one from the Open Quantum Materials Database"}, "ground_state": {"method": "r²SCAN", "program": "dft", "energy_above_hull_meV_per_atom": 7, "magnetic_order": "none"}, "notes_on_the_results": {"notes": ["The remaining notes are on the crystal's structure and ground state.", "The crystal's relaxation began in space group P2_12_12_1 with 24 atoms in the primitive cell, and ended within 0.03 Å of the higher symmetry of space group P4_12_12.", "The crystal lies 7 meV per atom above another structure of this formula, a measured one (COD 9005017) in space group P3_221."]}, "run_times": {"this_property": ["r²SCAN single point with band energies (12 atoms, 64 k-points, bands at 40 k-points): 17 s on 4 vCPUs (Intel Xeon).", "r²SCAN single point with band energies, 4 runs (12 atoms, 64 k-points): from 7 s (bands at 165 k-points) to 14 s (bands at 320 k-points) on 16 vCPUs (Intel Xeon), summing to 40 s.", "BoltzTraP2, band interpolation and Boltzmann transport (12 atoms, 4 bands, 310 irreducible k-points): 5 s on 4 vCPUs (AMD EPYC).", "Together these used 12 vCPU-minutes."]}}